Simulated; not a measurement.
{"conductor": "CuAl2 (θ phase)", "boundary": "Σ5 (210)[001] symmetric tilt boundary", "disorientation_deg": 36.9, "series": ["The resistance of grain boundaries in CuAl2 (θ phase): symmetric tilt about [001]", "The resistance of grain boundaries in CuAl2 (θ phase): twins by 180° about the boundary's normal", "The resistance of the Σ5 (210)[001] symmetric tilt boundary in θ phase conductors"], "method": "Landauer transmission at zero bias between two semi-infinite perfect crystals, from plane-wave PAW DFT in our DFT code, in r²SCAN, PBEsol and LAK (the meta-GGA of Lebeda, Aschebrock and Kümmel), all on one structure. The junction's potential comes from a slab of 218 atoms, with about 15 Å or more of each crystal, k-points that span 38 Å or more, a Gaussian smearing of 0.1 eV and no search for lower electronic states. The program then solved that slab again with Fermi–Dirac occupations at 300 K, on k-points that it chose for an error of 1% in the resistance (95 inequivalent ones in r²SCAN, where the table of runs counts the first run's). Each crystal's potential comes from a bulk run of its own. The plane waves fade out smoothly around 450 eV in r²SCAN, 360 eV in PBEsol and 570 eV in LAK. The conductance per area, G, is averaged over the electrons' energies at 300 K, with the atoms at rest, and is summed over 552 inequivalent k-points in r²SCAN, which the program refined. With G₁ and G₂ the perfect crystals' ballistic conductances, the specific resistance is 1/G − (1/G₁ + 1/G₂)/2, a formula that takes the arriving electrons' directions to be randomised. 1 fΩ m² is 10⁻¹⁵ Ω m².", "structure_found_by": "The clean boundary is flat, ordered and at 0 K. 2,852 trials on interatomic potentials, ranked by the learned potential PET-MAD, proposed its forms, at the crystal's own composition. r²SCAN relaxed the best in a periodic bicrystal, whose boundaries are about 12 Å apart, and this is the lowest that ended soundly, or the simplest that ties with it. It was then set between two perfect crystals at r²SCAN's lattice, which were held at the offset of that bicrystal's grains, and r²SCAN relaxed the 19 Å between them again, in a slab with about 7 Å or more of each.", "tests": "On 15 ordered grain boundaries in 11 conductors, 25 Å of each crystal in the slab changed the resistance by at most 0.5%. Relaxing a region about 10 Å thicker around each of those boundaries changed its resistance by at most 2%. As a second code, SIESTA with TBtrans repeated 200 of our smaller ordered boundaries in PBEsol, on the same structures and by the same formula. Of those, 95 had a guest, and 183 were drawn at random. It gave no result on 2 more. Our DFT code's whole resistance differed from SIESTA's by a median 1.3%, and by at most 20%.", "lab_check": "We found no usable measurement of the resistance of a boundary or fault in such a compound. On elemental metals' clean boundaries this method missed its lab check, as in earlier studies, since real polycrystals resisted up to several times as much.", "doubts": ["Some of these results are doubtful; see the notes after them."], "results": {"r²SCAN": {"specific_resistance_fOhm_m2": 0.615, "conductance_per_fOhm_m2": 0.5857, "perfect_crystal's_ballistic_conductance_per_fOhm_m2": 0.916, "percent_of_channels_reflected": 36.0, "program's_estimate_of_the_k_sum's_error_in_the_conductance_percent": 0.7}, "PBEsol": {"specific_resistance_fOhm_m2": 0.559, "conductance_per_fOhm_m2": 0.6175, "perfect_crystal's_ballistic_conductance_per_fOhm_m2": 0.943, "percent_of_channels_reflected": 34.5, "program's_estimate_of_the_k_sum's_error_in_the_conductance_percent": 0.7}, "LAK": {"specific_resistance_fOhm_m2": 0.646, "conductance_per_fOhm_m2": 0.5691, "perfect_crystal's_ballistic_conductance_per_fOhm_m2": 0.9, "percent_of_channels_reflected": 36.8, "program's_estimate_of_the_k_sum's_error_in_the_conductance_percent": 0.7}}, "range_across_methods_as_percent_of_their_mean": 14.3, "resistivity_that_one_such_boundary_across_a_line_every_10_nm_would_add_uOhm_cm": {"r²SCAN": 6.15, "PBEsol": 5.59, "LAK": 6.46}, "copper_calculated_likewise": {"boundary": "Σ5 (210)[001] symmetric tilt boundary", "specific_resistance_fOhm_m2": {"r²SCAN": 0.142, "PBEsol": 0.14, "LAK": 0.146}, "this_boundary's_over_that": {"r²SCAN": 4.3, "PBEsol": 4.0, "LAK": 4.4}}, "the_boundary": {"about": "In r²SCAN, for the clean boundary in the periodic bicrystal. A bond joins unlike atoms within 3.2 Å. An atom is disturbed if its neighbours lie, as a root mean square, over a tenth of the shortest bond from their places in either grain.", "lattice_constants_A": [6.001, 6.001, 4.8], "energy_J_m2": 0.379, "excess_volume_A3_per_A2": 0.02, "repeat's_area_A2": 64.4, "the_boundary's_plane_is": "a glide plane", "disturbed_atoms_per_nm2": 37.3, "net_bonds_missing_per_nm2": 0.0, "shortest_distances_A": {"bicrystal": {"Al–Al": 2.61, "Al–Cu": 2.37, "Cu–Cu": 2.34}, "bulk": {"Al–Al": 2.7, "Al–Cu": 2.56, "Cu–Cu": 2.4}}}, "its_electrons": {"method": "r²SCAN", "percent_reflected_at_0.15_eV_below_the_Fermi_level_at_it_and_0.15_eV_above": [36, 36, 37], "least_and_most_Bader_charge_e": {"between_the_crystals": {"Al": [0.15, 1.37], "Cu": [-2.17, -2.03]}, "in_the_lower_crystal": {"Al": 1.06, "Cu": -2.11}}}, "structure": {"repeat_in_the_plane_A": [[4.7997, 0.0, 0.0], [0.0, 13.4195, 0.0]], "lower_crystal": {"fills_the_heights_below_A": 2.692, "vectors_A": [[4.7997, 0.0, 0.0], [0.0, 13.4195, 0.0], [-2.3999, 4.0259, 1.342]], "atoms_A": [["Cu", 0.0, 10.065, 6.047], ["Cu", 2.4, 10.065, 6.047], ["Al", -1.2, 6.953, 8.671], ["Al", 1.2, 11.834, 7.449], ["Al", -1.2, 10.124, 8.304], ["Al", 1.2, 8.663, 7.816]]}, "atoms_between_A": [["Al", 3.6, 7.437, 2.934], ["Al", 3.6, 4.264, 3.301], ["Cu", 0.001, 2.015, 3.37], ["Cu", 2.399, 2.015, 3.37], ["Al", 3.6, 13.181, 3.419], ["Al", 3.6, 9.993, 3.762], ["Al", 1.2, 11.483, 4.261], ["Al", 1.2, 8.276, 4.631], ["Cu", 2.403, 6.024, 4.711], ["Cu", -0.003, 6.024, 4.711], ["Al", 1.2, 3.779, 4.77], ["Al", 1.2, 0.611, 5.142], ["Al", 3.6, 2.077, 5.629], ["Al", 3.6, 12.331, 5.978], ["Cu", 2.401, 10.064, 5.996], ["Cu", -0.001, 10.064, 5.996], ["Al", 3.6, 7.81, 6.08], ["Al", 3.6, 4.635, 6.51], ["Al", 1.2, 6.064, 6.97], ["Al", 1.2, 2.95, 7.347], ["Cu", 2.402, 0.687, 7.405], ["Cu", -0.003, 0.687, 7.405], ["Al", 1.2, 11.844, 7.376], ["Al", 1.2, 8.646, 7.729], ["Al", 3.6, 10.091, 8.234], ["Al", 3.6, 6.923, 8.659], ["Cu", 0.001, 4.718, 8.777], ["Cu", 2.399, 4.718, 8.777], ["Al", 3.6, 2.421, 8.888], ["Al", 3.6, 12.627, 9.115], ["Al", 1.2, 0.574, 9.635], ["Al", 1.2, 10.932, 9.898], ["Cu", 0.03, 8.692, 9.968], ["Cu", 2.37, 8.692, 9.968], ["Al", 1.2, 3.123, 10.313], ["Al", 1.2, 6.346, 10.441], ["Al", 3.6, 4.53, 11.03], ["Al", 3.6, 10.412, 11.324], ["Cu", 2.423, 12.602, 11.383], ["Cu", 4.777, 12.602, 11.383], ["Al", 3.6, 1.729, 11.645], ["Al", 3.6, 7.604, 11.692], ["Al", 1.2, 0.894, 12.496], ["Al", 1.2, 8.439, 12.543], ["Cu", 0.023, 5.893, 12.805], ["Cu", 2.377, 5.893, 12.805], ["Al", 1.2, 3.703, 12.864], ["Al", 1.2, 11.239, 13.158], ["Al", 3.6, 13.056, 13.747], ["Al", 3.6, 9.833, 13.875], ["Cu", 4.77, 1.983, 14.221], ["Cu", 2.43, 1.983, 14.221], ["Al", 3.6, 4.222, 14.29], ["Al", 3.6, 7.284, 14.553], ["Al", 1.2, 5.917, 15.073], ["Al", 1.2, 9.131, 15.301], ["Cu", 2.401, 11.427, 15.411], ["Cu", -0.001, 11.427, 15.411], ["Al", 1.2, 0.213, 15.529], ["Al", 1.2, 3.382, 15.955], ["Al", 3.6, 1.936, 16.459], ["Al", 3.6, 5.134, 16.812], ["Cu", 2.397, 7.396, 16.783], ["Cu", 0.003, 7.396, 16.783], ["Al", 3.6, 9.659, 16.841], ["Al", 3.6, 12.773, 17.218], ["Al", 1.2, 11.344, 17.679], ["Al", 1.2, 1.1, 18.109], ["Cu", 2.399, 3.354, 18.192], ["Cu", 0.001, 3.354, 18.192], ["Al", 1.2, 5.621, 18.21], ["Al", 1.2, 8.787, 18.56], ["Al", 3.6, 7.321, 19.047], ["Al", 3.6, 10.489, 19.419], ["Cu", 2.397, 12.734, 19.477], ["Cu", 0.003, 12.734, 19.477], ["Al", 3.6, 1.566, 19.558], ["Al", 3.6, 4.773, 19.927], ["Al", 1.2, 3.283, 20.426], ["Al", 1.2, 6.472, 20.769], ["Cu", -0.001, 8.725, 20.818], ["Cu", 2.4, 8.725, 20.818], ["Al", 1.2, 10.974, 20.888], ["Al", 1.2, 0.727, 21.254]], "upper_crystal": {"fills_the_heights_above_A": 21.496, "vectors_A": [[-4.7997, 0.0, 0.0], [0.0, -13.4195, 0.0], [2.3999, -4.0259, 1.342]], "atoms_A": [["Cu", 4.8, 3.355, 18.141], ["Cu", 2.4, 3.355, 18.141], ["Al", 6.0, 6.466, 20.765], ["Al", 3.6, 1.586, 19.543], ["Al", 6.0, 3.295, 20.398], ["Al", 3.6, 4.757, 19.911]]}}, "notes_on_the_results": {"doubts": ["Its disturbed atoms lie in separate layers, or spread over more than 9 Å, so it may include a fault beside the named boundary, and its values are those of the whole."]}, "run_times": ["r²SCAN relaxation between two leads, in our DFT code (146 atoms): 9 s on one H200.", "r²SCAN transmission in our DFT code (218 atoms): 269 s on one H200.", "PBEsol transmission in our DFT code (218 atoms): 183 s on one H200.", "LAK transmission in our DFT code (218 atoms): 384 s on one H200."]}